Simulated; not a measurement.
{"material": "amorphous Si₆₉Al₃₁ oxynitride with 37% N", "family": "silicate glasses and oxynitrides", "design": {"base": "Si", "second": "Al", "second_percent": 31, "third": null, "third_percent": 0, "fourth": null, "fourth_percent": 0, "nitrogen": 37}, "nominal_atomic_percent": {"Al": 12.12, "N": 22.53, "O": 38.36, "Si": 26.99}, "method": "One cell of this glass, which learned potentials quenched from the melt and DFT then relaxed. One cell's values scatter about the glass's. Springs kept the hot anions from pairing. So fast a quench leaves more disorder than a real glass has, and the composition may really crystallise or unmix. VASP then calculated the cells in r²SCAN+rVV10 at one k-point, without spin. A cell counts as relaxed if no force is over 0.15 eV/Å. A learned potential proposes how the ions follow a strain or a field, and directions in which it slides are pinned. That can leave one cell's modulus a fifth too high. The moduli are Voigt's averages, an upper bound. Neighbours are counted within 1.32 times the cation's usual distance to its three nearest anions, and their means are over the cations. The mean bond length averages each kind of bond's median. The formation energy is from the elements' crystals and molecules, whose runs had their own cutoff and k-meshes, with no correction. The electrons' responses are plain r²SCAN's. The spectrum is of independent electrons on a finer mesh, with the empty bands raised by HSE06's shift. Tauc's line is fitted where α is 30,000 to 200,000 per cm, and no gap is given where it ends well below the cells' lowest transitions. The index is at 633 nm, from ε∞ in a finite field, with that spectrum's dispersion.", "check_against_measurements": {"summary": "Against measurements on dense films and bulk glasses of oxides and oxynitrides, this method's mean error, and its root-mean-square error in a change, were: density 1% low and 5% (45 cases); Young's modulus 18% low and 21% (29 cases); index 1% high and 3% (34 cases); dielectric constant κ 3% low and 37% (76 cases); Tauc gap 13% low and 23% (31 cases, and 1 with no value). Over amorphous materials of all sorts, they were 1% high and 2% for 50 bond lengths, and 1% high and 13% for 53 coordination numbers. No formation energy or thermal conductivity was compared.", "properties": {"density": {"bar": "met", "least_change_taken_as_resolved": "12%"}, "Young's modulus": {"bar": "missed, with an error in a change of 21% (23% among films), against a bar of 11% and 64% for predicting no change", "least_change_taken_as_resolved": "26%"}, "refractive index": {"bar": "missed, with an error in a change of 4.1% among films, against a bar of 3.5% and 19% for predicting no change", "least_change_taken_as_resolved": "7%"}, "dielectric constant κ": {"bar": "missed, with an error in a change of 37% (45% among films), against a bar of 15% and 90% for predicting no change", "least_change_taken_as_resolved": "45%"}, "Tauc gap": {"bar": "missed, with an error in a change of 23%, against a bar of 9% and 39% for predicting no change", "least_change_taken_as_resolved": "26%"}, "mean bond length": {"bar": "missed, with an error in a change of 2.7% among films, against a bar of 2% and 22% for predicting no change", "least_change_taken_as_resolved": "4%"}, "mean coordination number": {"bar": "missed, with an error in a change of 13% (15% among films), against a bar of 10% and 69% for predicting no change", "least_change_taken_as_resolved": "17%"}}}, "atoms_in_the_cell": {"Al": 12, "N": 22, "O": 37, "Si": 26}, "density_g_per_cm3": 2.753, "youngs_modulus_gpa": 142.705, "mean_coordination": 4.053, "mean_bond_length_angstrom": 1.726, "formation_energy_ev_per_atom": -2.229, "static_dielectric_constant": 6.252, "refractive_index": 1.732, "tauc_gap_ev": 4.575, "bulk_modulus_gpa": 107.815, "shear_modulus_gpa": 55.771, "electronic_dielectric_constant": 2.941, "hse06_gap_between_levels_at_gamma_ev": 4.017, "failures": [], "structure_from_the_learned_potential": {"cubic_cell_side_angstrom": 10.565, "positions_angstrom": {"Al": [[0.722, 7.903, 4.867], [5.984, 6.184, 7.847], [9.697, 4.844, 6.56], [8.46, 7.188, 1.931], [0.618, 0.771, 4.647], [0.535, 1.139, 7.774], [6.269, 8.665, 7.894], [1.571, 3.22, 5.298], [6.906, 4.874, 0.428], [9.392, 9.811, 0.546], [5.42, 7.422, 4.929], [7.966, 7.649, 10.05]], "N": [[5.386, 4.752, 1.477], [9.547, 7.819, 0.48], [6.586, 2.362, 2.835], [8.258, 3.798, 1.056], [7.49, 7.237, 8.384], [1.585, 7.595, 6.496], [9.236, 0.914, 7.292], [1.722, 10.053, 7.953], [6.773, 10.195, 7.204], [8.391, 6.106, 6.025], [6.604, 2.262, 7.793], [3.15, 9.8, 10.037], [0.408, 10.31, 10.395], [8.088, 9.068, 2.342], [10.374, 2.487, 0.15], [8.089, 0.78, 1.12], [1.232, 7.616, 9.387], [10.168, 6.184, 7.775], [5.515, 3.872, 4.379], [8.98, 5.903, 3.197], [0.101, 4.292, 5.092], [1.874, 1.703, 9.069]], "O": [[7.867, 2.53, 5.438], [0.949, 6.373, 3.805], [10.455, 5.352, 0.075], [6.607, 4.659, 9.197], [8.151, 10.2, 5.027], [3.281, 5.935, 2.576], [5.666, 7.559, 6.67], [7.283, 6.583, 0.708], [4.329, 0.743, 7.855], [5.552, 4.651, 6.887], [4.283, 7.462, 0.805], [9.146, 8.731, 7.017], [2.255, 8.34, 3.661], [0.881, 9.722, 5.364], [5.549, 1.364, 5.463], [3.134, 3.804, 5.732], [3.273, 0.196, 3.258], [1.644, 2.037, 3.833], [3.342, 9.663, 5.726], [0.991, 1.737, 6.144], [5.458, 9.816, 1.12], [3.863, 2.752, 2.556], [9.534, 8.146, 4.364], [1.37, 7.271, 1.388], [0.219, 4.164, 2.307], [4.505, 6.213, 8.756], [2.085, 1.378, 1.253], [5.398, 8.686, 9.332], [4.209, 3.594, 8.794], [2.118, 5.328, 8.136], [3.078, 5.181, 0.069], [9.087, 3.573, 7.554], [4.859, 8.692, 3.889], [7.699, 9.37, 10.353], [6.919, 7.253, 4.058], [4.265, 6.13, 5.066], [10.094, 0.13, 3.423]], "Si": [[7.066, 9.981, 1.225], [4.096, 5.854, 1.152], [4.524, 8.91, 0.057], [0.361, 6.902, 0.147], [3.022, 0.479, 8.77], [1.991, 9.221, 6.527], [8.841, 7.126, 7.329], [3.51, 9.437, 4.111], [2.078, 6.95, 2.762], [1.025, 1.435, 10.561], [6.465, 2.453, 4.609], [5.745, 0.943, 7.058], [8.33, 6.716, 4.509], [2.743, 1.619, 2.66], [5.274, 3.563, 2.701], [8.379, 10.143, 6.665], [1.193, 6.68, 7.904], [4.49, 4.625, 5.488], [1.53, 9.282, 9.596], [10.029, 3.918, 0.814], [8.248, 2.324, 7.072], [5.746, 3.631, 8.259], [7.802, 2.3, 1.649], [10.395, 5.034, 3.602], [8.915, 9.623, 3.737], [3.435, 5.061, 9.051]]}}, "structure_relaxed_by_dft": {"cubic_cell_side_angstrom": 10.563, "positions_angstrom": {"Al": [[0.713, 7.896, 4.874], [5.982, 6.181, 7.851], [9.699, 4.847, 6.555], [8.456, 7.188, 1.93], [0.611, 0.769, 4.643], [0.534, 1.152, 7.769], [6.265, 8.663, 7.891], [1.571, 3.214, 5.291], [6.908, 4.883, 0.424], [9.389, 9.814, 0.546], [5.413, 7.419, 4.924], [7.966, 7.658, 10.047]], "N": [[5.387, 4.75, 1.466], [9.547, 7.83, 0.477], [6.597, 2.369, 2.83], [8.262, 3.807, 1.052], [7.486, 7.238, 8.381], [1.584, 7.594, 6.499], [9.241, 0.913, 7.297], [1.726, 10.054, 7.948], [6.775, 10.198, 7.211], [8.39, 6.102, 6.021], [6.604, 2.263, 7.795], [3.155, 9.804, 10.03], [0.411, 10.308, 10.403], [8.073, 9.047, 2.358], [10.369, 2.483, 0.165], [8.11, 0.769, 1.15], [1.237, 7.617, 9.388], [10.166, 6.186, 7.775], [5.519, 3.876, 4.381], [8.983, 5.899, 3.184], [0.097, 4.287, 5.086], [1.861, 1.707, 9.066]], "O": [[7.861, 2.516, 5.441], [0.949, 6.375, 3.808], [10.458, 5.358, 0.08], [6.598, 4.67, 9.191], [8.141, 10.185, 5.035], [3.272, 5.918, 2.577], [5.675, 7.555, 6.663], [7.284, 6.588, 0.703], [4.327, 0.749, 7.856], [5.548, 4.652, 6.881], [4.281, 7.465, 0.813], [9.144, 8.728, 7.024], [2.269, 8.341, 3.658], [0.889, 9.719, 5.355], [5.536, 1.367, 5.464], [3.133, 3.796, 5.733], [3.281, 0.2, 3.249], [1.639, 2.034, 3.826], [3.35, 9.665, 5.724], [0.989, 1.735, 6.137], [5.463, 9.822, 1.121], [3.866, 2.76, 2.56], [9.531, 8.133, 4.366], [1.369, 7.281, 1.396], [0.228, 4.162, 2.303], [4.489, 6.212, 8.742], [2.098, 1.375, 1.245], [5.399, 8.68, 9.329], [4.204, 3.587, 8.792], [2.103, 5.316, 8.139], [3.071, 5.182, 0.068], [9.086, 3.579, 7.55], [4.873, 8.699, 3.884], [7.704, 9.378, 10.359], [6.905, 7.222, 4.053], [4.251, 6.136, 5.061], [10.083, 0.121, 3.431]], "Si": [[7.072, 9.974, 1.244], [4.094, 5.851, 1.153], [4.523, 8.917, 0.057], [0.36, 6.911, 0.151], [3.015, 0.488, 8.764], [1.997, 9.218, 6.524], [8.835, 7.12, 7.328], [3.52, 9.442, 4.106], [2.081, 6.948, 2.767], [1.026, 1.436, 10.562], [6.461, 2.449, 4.601], [5.743, 0.943, 7.056], [8.32, 6.693, 4.501], [2.746, 1.625, 2.657], [5.28, 3.571, 2.7], [8.381, 10.143, 6.672], [1.191, 6.679, 7.906], [4.485, 4.627, 5.484], [1.53, 9.283, 9.6], [10.031, 3.922, 0.81], [8.249, 2.323, 7.077], [5.742, 3.632, 8.252], [7.818, 2.298, 1.641], [10.393, 5.03, 3.597], [8.901, 9.609, 3.741], [3.425, 5.054, 9.046]]}}, "run_times": ["melt and quench on the learned potential PET-MAD-S 1.6 (with VASP's single points, to correct its pressure), 6 runs (97 to 102 atoms): 4,908 to 5,677 s each on 4 vCPUs (AMD EPYC).", "r²SCAN+rVV10 relaxation in VASP, 6 runs (97 to 102 atoms): 203 to 278 s each on 16 vCPUs (AMD EPYC, Intel Xeon).", "r²SCAN response to a field in VASP, 4 runs (97 to 100 atoms): 440 to 627 s each on 16 vCPUs (AMD EPYC, Intel Xeon).", "r²SCAN+rVV10 force constants in VASP, 4 runs (97 to 100 atoms): 380 to 555 s each on 16 vCPUs (AMD EPYC, Intel Xeon).", "r²SCAN+rVV10 elastic constants in VASP, 6 runs (97 to 102 atoms): 629 to 1,012 s each on 16 vCPUs (AMD EPYC, Intel Xeon).", "HSE06 levels in VASP, 4 runs (97 to 100 atoms): 100 to 115 s each on 16 vCPUs (AMD EPYC).", "r²SCAN optical spectrum in VASP, 4 runs (97 to 100 atoms): 322 to 651 s each on 16 vCPUs (AMD EPYC, Intel Xeon)."]}